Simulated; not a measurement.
{"material": "amorphous Sn₄₁Al₃₀Ga₂₉ oxide", "family": "amorphous oxide semiconductors", "design": {"base": "Sn", "second": "Al", "second_percent": 30, "third": "Ga", "third_percent": 29, "fourth": null, "fourth_percent": 0}, "nominal_atomic_percent": {"Al": 11.09, "Ga": 10.72, "O": 63.03, "Sn": 15.16}, "method": "One cell of this glass, which learned potentials quenched from the melt and DFT then relaxed. One cell's values scatter about the glass's. Springs kept the hot anions from pairing. So fast a quench leaves more disorder than a real glass has, and the composition may really crystallise or unmix. VASP then calculated the cells in r²SCAN+rVV10 at one k-point, without spin. A cell counts as relaxed if no force is over 0.15 eV/Å. A learned potential proposes how the ions follow a strain or a field, and directions in which it slides are pinned. That can leave one cell's modulus a fifth too high. The moduli are Voigt's averages, an upper bound. Neighbours are counted within 1.32 times the cation's usual distance to its three nearest anions, and their means are over the cations. The mean bond length averages each kind of bond's median. The formation energy is from the elements' crystals and molecules, whose runs had their own cutoff and k-meshes, with no correction. The electrons' responses are plain r²SCAN's. The spectrum is of independent electrons on a finer mesh, with the empty bands raised by HSE06's shift. Tauc's line is fitted where α is 30,000 to 200,000 per cm, and no gap is given where it ends well below the cells' lowest transitions. The index is at 633 nm, from ε∞ in a finite field, with that spectrum's dispersion.", "check_against_measurements": {"summary": "Against measurements on dense films and bulk glasses of oxides and oxynitrides, this method's mean error, and its root-mean-square error in a change, were: density 1% low and 5% (45 cases); Young's modulus 18% low and 21% (29 cases); index 1% high and 3% (34 cases); dielectric constant κ 3% low and 37% (76 cases); Tauc gap 13% low and 23% (31 cases, and 1 with no value). Over amorphous materials of all sorts, they were 1% high and 2% for 50 bond lengths, and 1% high and 13% for 53 coordination numbers. No formation energy or thermal conductivity was compared.", "properties": {"density": {"bar": "met", "least_change_taken_as_resolved": "12%"}, "Young's modulus": {"bar": "missed, with an error in a change of 21% (23% among films), against a bar of 11% and 64% for predicting no change", "least_change_taken_as_resolved": "26%"}, "refractive index": {"bar": "missed, with an error in a change of 4.1% among films, against a bar of 3.5% and 19% for predicting no change", "least_change_taken_as_resolved": "7%"}, "dielectric constant κ": {"bar": "missed, with an error in a change of 37% (45% among films), against a bar of 15% and 90% for predicting no change", "least_change_taken_as_resolved": "57%"}, "mean bond length": {"bar": "missed, with an error in a change of 2.7% among films, against a bar of 2% and 22% for predicting no change", "least_change_taken_as_resolved": "4%"}, "mean coordination number": {"bar": "missed, with an error in a change of 13% (15% among films), against a bar of 10% and 69% for predicting no change", "least_change_taken_as_resolved": "17%"}}}, "atoms_in_the_cell": {"Al": 11, "Ga": 11, "O": 63, "Sn": 15}, "density_g_per_cm3": 5.303, "youngs_modulus_gpa": 139.823, "mean_coordination": 5.081, "mean_bond_length_angstrom": 1.944, "formation_energy_ev_per_atom": -2.215, "static_dielectric_constant": 11.169, "refractive_index": 1.898, "bulk_modulus_gpa": 122.091, "shear_modulus_gpa": 53.403, "electronic_dielectric_constant": 3.49, "hse06_gap_between_levels_at_gamma_ev": 3.196, "failures": [], "structure_from_the_learned_potential": {"cubic_cell_side_angstrom": 10.65, "positions_angstrom": {"Al": [[4.524, 5.464, 7.315], [4.89, 0.545, 6.971], [9.849, 0.289, 10.508], [3.679, 1.431, 9.778], [1.47, 4.499, 7.036], [3.421, 0.855, 4.085], [4.016, 3.387, 5.496], [5.646, 9.4, 4.313], [1.844, 10.429, 8.346], [8.325, 6.225, 3.317], [2.318, 6.082, 4.829]], "Ga": [[10.615, 9.021, 2.448], [5.706, 7.973, 6.617], [2.051, 9.537, 0.58], [1.238, 1.602, 5.95], [5.536, 6.322, 3.498], [1.188, 1.479, 2.007], [9.867, 3.538, 1.348], [3.347, 3.969, 2.626], [7.844, 5.885, 6.334], [5.031, 0.179, 1.601], [5.74, 3.205, 8.392]], "O": [[9.48, 4.912, 3.052], [2.103, 7.779, 4.749], [8.12, 1.032, 10.24], [4.243, 5.783, 2.335], [4.468, 7.521, 8.029], [4.501, 10.31, 3.312], [0.769, 5.393, 5.682], [6.915, 5.1, 3.939], [9.335, 9.897, 1.31], [2.244, 3.147, 6.137], [4.847, 4.793, 9.045], [5.858, 7.009, 10.62], [4.964, 3.744, 6.875], [5.297, 2.049, 9.812], [6.162, 4.198, 1.216], [0.512, 4.216, 8.48], [1.982, 4.867, 3.528], [5.284, 9.758, 6.019], [9.421, 7.379, 2.27], [5.999, 9.997, 8.605], [7.295, 3.64, 9.262], [2.052, 8.831, 7.556], [1.004, 10.353, 9.909], [4.674, 3.427, 3.821], [10.132, 8.417, 6.641], [10.389, 2.574, 5.435], [0.764, 0.311, 7.089], [7.556, 8.347, 7.057], [0.137, 2.704, 2.825], [8.813, 6.077, 7.949], [5.29, 7.709, 4.66], [6.35, 1.571, 7.381], [3.54, 0.327, 0.525], [3.533, 0.454, 8.233], [8.23, 2.833, 1.822], [5.974, 1.66, 1.875], [8.404, 4.135, 6.517], [6.966, 7.057, 2.439], [2.799, 5.986, 10.29], [3.236, 8.646, 10.092], [9.071, 2.091, 7.941], [1.37, 10.317, 2.144], [0.779, 4.791, 1.018], [6.103, 9.524, 0.801], [9.279, 4.754, 10.556], [0.419, 7.154, 9.272], [3.455, 3.734, 0.809], [10.292, 9.376, 4.248], [6.091, 6.138, 6.72], [7.33, 9.463, 3.833], [7.248, 2.069, 4.492], [8.695, 7.577, 10.406], [1.012, 8.011, 1.222], [1.95, 0.236, 4.85], [0.024, 1.828, 0.513], [2.657, 5.617, 7.67], [2.382, 2.473, 9.312], [9.238, 9.871, 9.044], [4.185, 1.507, 5.556], [2.755, 2.012, 2.897], [8.506, 6.924, 4.942], [8.414, 0.151, 6.322], [3.768, 5.332, 5.475]], "Sn": [[9.293, 7.95, 8.436], [10.373, 6.532, 0.508], [5.227, 8.596, 9.727], [6.963, 2.528, 0.296], [0.215, 4.126, 4.183], [6.609, 3.272, 3.101], [7.77, 0.391, 8.316], [8.591, 8.984, 5.351], [2.418, 7.28, 8.777], [1.925, 4.153, 10.149], [7.795, 8.509, 1.362], [9.106, 4.128, 8.574], [1.128, 9.166, 5.715], [8.437, 2.174, 5.992], [4.771, 5.378, 0.333]]}}, "structure_relaxed_by_dft": {"cubic_cell_side_angstrom": 10.645, "positions_angstrom": {"Al": [[4.521, 5.469, 7.308], [4.889, 0.556, 6.965], [9.85, 0.288, 10.502], [3.679, 1.44, 9.773], [1.467, 4.502, 7.032], [3.415, 0.852, 4.091], [4.017, 3.391, 5.484], [5.65, 9.401, 4.305], [1.842, 10.427, 8.349], [8.315, 6.22, 3.316], [2.317, 6.085, 4.814]], "Ga": [[10.616, 9.008, 2.459], [5.703, 7.981, 6.618], [2.053, 9.523, 0.59], [1.239, 1.606, 5.949], [5.519, 6.307, 3.51], [1.192, 1.477, 2.008], [9.87, 3.535, 1.349], [3.341, 3.966, 2.621], [7.829, 5.874, 6.316], [5.015, 0.187, 1.6], [5.741, 3.208, 8.382]], "O": [[9.472, 4.91, 3.048], [2.088, 7.782, 4.739], [8.121, 1.03, 10.237], [4.228, 5.781, 2.323], [4.462, 7.518, 8.025], [4.498, 10.311, 3.317], [0.77, 5.4, 5.681], [6.918, 5.095, 3.953], [9.337, 9.893, 1.31], [2.244, 3.162, 6.12], [4.849, 4.794, 9.038], [5.861, 6.997, 10.597], [4.965, 3.75, 6.862], [5.302, 2.043, 9.808], [6.163, 4.198, 1.212], [0.505, 4.21, 8.469], [1.97, 4.864, 3.527], [5.294, 9.77, 6.012], [9.416, 7.375, 2.286], [6.005, 9.992, 8.605], [7.298, 3.641, 9.265], [2.051, 8.827, 7.562], [1.002, 10.348, 9.91], [4.684, 3.433, 3.817], [10.132, 8.401, 6.645], [10.377, 2.579, 5.443], [0.761, 0.311, 7.093], [7.554, 8.353, 7.065], [0.138, 2.697, 2.84], [8.796, 6.072, 7.944], [5.286, 7.715, 4.658], [6.356, 1.572, 7.368], [3.522, 0.338, 0.521], [3.536, 0.448, 8.233], [8.232, 2.829, 1.826], [5.969, 1.665, 1.875], [8.39, 4.126, 6.506], [6.954, 7.034, 2.426], [2.792, 5.973, 10.282], [3.245, 8.629, 10.1], [9.072, 2.09, 7.945], [1.374, 10.307, 2.156], [0.785, 4.787, 1.028], [6.085, 9.512, 0.811], [9.281, 4.755, 10.546], [0.416, 7.139, 9.269], [3.447, 3.709, 0.799], [10.284, 9.379, 4.256], [6.083, 6.139, 6.712], [7.335, 9.443, 3.803], [7.256, 2.064, 4.484], [8.681, 7.585, 10.411], [1.016, 7.992, 1.219], [1.95, 0.228, 4.855], [0.035, 1.837, 0.502], [2.661, 5.616, 7.655], [2.392, 2.483, 9.269], [9.245, 9.867, 9.038], [4.176, 1.512, 5.56], [2.758, 2.013, 2.908], [8.5, 6.929, 4.936], [8.419, 0.146, 6.314], [3.774, 5.342, 5.452]], "Sn": [[9.289, 7.941, 8.437], [10.362, 6.528, 0.514], [5.228, 8.589, 9.721], [6.966, 2.525, 0.299], [0.206, 4.126, 4.187], [6.611, 3.269, 3.097], [7.774, 0.388, 8.312], [8.588, 8.98, 5.35], [2.416, 7.271, 8.777], [1.913, 4.14, 10.146], [7.787, 8.515, 1.39], [9.1, 4.131, 8.565], [1.121, 9.165, 5.722], [8.427, 2.167, 5.998], [4.769, 5.373, 0.33]]}}, "run_times": ["melt and quench on the learned potential PET-MAD-S 1.6 (with VASP's single points, to correct its pressure), 6 runs (100 to 103 atoms): 2,256 to 6,152 s each on 16 vCPUs (AMD EPYC, Intel Xeon).", "r²SCAN+rVV10 relaxation in VASP, 6 runs (100 to 103 atoms): 622 to 1,260 s each on 16 vCPUs (AMD EPYC, Intel Xeon).", "r²SCAN response to a field in VASP, 4 runs (100 to 103 atoms): 1,522 to 3,591 s each on 16 vCPUs (AMD EPYC, Intel Xeon).", "r²SCAN+rVV10 force constants in VASP, 4 runs (100 to 103 atoms): 1,262 to 1,665 s each on 16 vCPUs (AMD EPYC, Intel Xeon).", "r²SCAN+rVV10 elastic constants in VASP, 6 runs (100 to 103 atoms): 1,824 to 3,226 s each on 16 vCPUs (AMD EPYC, Intel Xeon).", "HSE06 levels in VASP, 4 runs (100 to 103 atoms): 186 to 293 s each on 16 vCPUs (AMD EPYC, Intel Xeon).", "r²SCAN optical spectrum in VASP, 4 runs (100 to 103 atoms): 1,367 to 2,329 s each on 16 vCPUs (AMD EPYC, Intel Xeon)."]}